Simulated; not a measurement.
{"formula": "SrAgTeF", "space_group": "P4/nmm", "property": "surface energy and band edges", "of": {"face": "(1 0 1)", "termination": "Te, with AgF at 0.79 Å beneath it as cut"}, "method": {"name": "r²SCAN on a slab, with HSE06 for the band edges that are marked so", "program": "dft", "known_error": "In our tests on ten faces, ionisation energies were on average 0.4 eV off in HSE06 and 0.8 in r²SCAN, and up to 1.1 and 1.7 too low (MgO), and seven faces' affinities 0.3 and 0.4 eV off on average, and up to 0.9 and 1.2; the surface energy is untested."}, "notes": ["The band edges are the crystal's own, and leave out the face's states in the gap.", "The cut breaks 8.7 Sr–Te (3.47 Å), 4.3 Ag–Te (2.90 Å) and 4.3 Sr–F (2.53 Å) bonds per nm², besides 4.3 Ag–Ag (3.06 Å) contacts, for the two new faces together.", "The slab is bare and stoichiometric. A learned potential (PET-OMat) chose its cut and starting positions, from which r²SCAN relaxed it, with its middle held. A reconstruction may have been missed.", "The remaining notes are on the crystal's structure and ground state.", "r²SCAN puts Cu's and Ag's filled d levels too high, so such a compound's gap is typically 0.6 to 1.1 eV too narrow, and can close.", "With spin–orbit coupling a gap in r²SCAN is usually too narrow, so it needn't be nearer the real one than the gap without."], "values": {"surface_energy_J_per_m2": 0.54, "ionisation_energy_eV": 5.18, "electron_affinity_eV": 3.32, "ionisation_energy_hse06_eV": 5.47, "electron_affinity_hse06_eV": 3.25, "gap_at_face_eV": 0.98, "filled_surface_states_above_valence_top_eV": 0.87, "tensile_surface_stress_averaged_over_directions_N_per_m": 0.1, "outer_atoms_move_out_from_slab_middle_A": {"Te": 0.15}}, "structure": {"origin_choice": 2, "cell": {"a": 4.333, "c": 9.697}, "sites": [["Ag", "2a", 0.75, 0.25, 0], ["Sr", "2c", 0.25, 0.25, 0.3657], ["Te", "2c", 0.25, 0.25, 0.8013], ["F", "2b", 0.75, 0.25, 0.5]], "relaxed_in": "r²SCAN", "starting_structure": "a calculated one from the Materials Project", "slab": {"atoms": 40, "thickness_A": 19.8, "surface_cell": {"a": 4.33, "b": 10.62, "gamma": 90.0}}}, "ground_state": {"method": "r²SCAN", "program": "dft", "energy_above_hull_meV_per_atom": 0, "magnetic_order": "none"}, "notes_on_the_results": {"notes": ["The values leave out spin–orbit coupling, which takes the crystal's gap from 1.86 to 1.65 eV, and can move both band edges.", "Another cut of this face gives 0.51 J/m²."]}, "run_times": {"this_property": ["The learned potential PET-OMat, first guess at the structure, which DFT may not use (8 atoms): 10 s on 4 vCPUs (AMD EPYC).", "The learned potential PET-OMat, screening and relaxations of candidate slabs, 3 runs (at most 128 atoms): from 30 s (1 face) to 5.3 min (12 faces) on 16 vCPUs (AMD EPYC), summing to 6.6 min.", "r²SCAN relaxation in a fixed cell, 8 runs (8 k-points, cell with vacuum): from 17 s (24 atoms, 6 steps) to 47 s (48 atoms, 6 steps) on 16 vCPUs (AMD EPYC), summing to 3.7 min.", "r²SCAN single point, 5 runs (cell with vacuum): from 20 s (40 atoms, 15 k-points) to 28 s (48 atoms, 10 k-points) on 16 vCPUs (AMD EPYC), summing to 2.0 min.", "r²SCAN single point, 10 runs: from 8 s (8 atoms, 80 k-points) to 46 s (24 atoms, 10 k-points, cell with vacuum) on 4 vCPUs (AMD EPYC), summing to 4.2 min.", "r²SCAN single point with band energies, 4 runs (bands at 21 k-points, cell with vacuum): from 50 s (40 atoms, 10 k-points) to 64 s (48 atoms, 10 k-points) on 16 vCPUs (AMD EPYC), summing to 3.7 min.", "r²SCAN single point with band energies, 2 runs (8 atoms, bands at 1 k-point): 9 s (75 k-points) and 10 s (64 k-points) on 4 vCPUs (AMD EPYC).", "HSE06 single point, 5 runs: from 15 s (8 atoms, 64 k-points) to 56 s (24 atoms, 6 k-points, cell with vacuum) on 16 vCPUs (AMD EPYC), summing to 3.4 min.", "Together these used 5.5 vCPU-hours.", "These runs were for 4 cuts of its faces together."]}}